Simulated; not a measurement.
{"formula": "CeIrH3", "space_group": "Cmcm", "property": "magnetic ground state among collinear orders", "method": {"name": "r²SCAN", "program": "dft", "known_error": "On compounds of Ce, Yb and the actinides in our tests, it told rightly whether a magnet has a net moment or is an antiferromagnet in 29 of 41, and gave moments to 30 of 43 that have no magnetic order. Its competing phases and elements may have used any of our builds. Put on one zero, their energies agreed within 0.13 meV per atom in nine of ten, but about one magnetic run in fifty ended in another state."}, "notes": ["The moments are spins alone, and a site's is that within a sphere whose radius is about 0.4 of its atom's shortest bond.", "The values with spin–orbit coupling rest on a further run, with no atom moved and the spins started along c. All the others leave it out. A small change in Ce's spin doesn't show that the coupling matters little.", "The polarisation is averaged over about 0.1 eV.", "r²SCAN leaves the 4f electron of trivalent Ce at the Fermi level, which can make an insulator a metal. A partly filled 4f shell has several states in r²SCAN, and a calculation can end in one that is up to 0.1 eV per atom above the lowest.", "r²SCAN can give a metal moments that are too large, or that the real one lacks, and can choose the wrong order.", "The moment on Ce is the spin alone, without the orbital moment, which opposes the spin and is usually larger."], "caution": "Some of these results are doubtful; see the notes after them.", "values": {"magnetic_order": "ferromagnetic", "kind_of_order_is_decided_in_this_method": true, "net_moment_μB_per_formula_unit": 0.97, "magnetisation_T": 0.2, "site_moments_μB": {"Ce": 0.86}, "spin_polarisation_at_fermi_level_percent": 60, "with_spin_orbit": {"sizes_of_spin_moments_μB": {"Ce": 0.85}, "net_spin_moment_μB_per_formula_unit": 1.03}, "without_it_on_the_same_k_points": {"sizes_of_spin_moments_μB": {"Ce": 0.87}, "net_spin_moment_μB_per_formula_unit": 1.05}, "list_of_orders": [{"order": "parallel spins", "energy_meV_per_magnetic_atom": 0}, {"order": "spins opposed in half of the Ce–Ce pairs at 3.82 Å, all at 3.97 Å and half at 4.27 Å", "energy_meV_per_magnetic_atom": 3.4}, {"order": "spins opposed in half of the Ce–Ce pairs at 3.82 Å, none at 3.97 Å and half at 4.27 Å", "energy_meV_per_magnetic_atom": 3.9}, {"order": "spins opposed in all of the Ce–Ce pairs at 3.82 Å, all at 3.97 Å and half at 4.27 Å", "energy_meV_per_magnetic_atom": 4.1}]}, "structure": {"cell": {"a": 3.982, "b": 11.788, "c": 4.776}, "sites": [["Ce", "4c", 0, 0.126, 0.25], ["Ir", "4c", 0, 0.4213, 0.25], ["H", "4c", 0, 0.9186, 0.25], ["H", "8f", 0, 0.3186, 0.0079]], "relaxed_in": "r²SCAN", "starting_structure": "a calculated one from the Alexandria database"}, "ground_state": {"method": "r²SCAN", "program": "dft", "energy_above_hull_meV_per_atom": 11}, "notes_on_the_results": {"notes": ["By their coarse meshes of k-points, the list's energies can be several meV off.", "This is the lowest state found from ten collinear starts. The list's distances and energies, per Ce, are from rougher runs with fewer k-points, on the structure relaxed from parallel spins. With the two compared states relaxed and with the full k-points, the best other state lies 4.5 meV per Ce higher. The list leaves out further states, from +4.6 up."]}}